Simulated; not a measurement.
{"formula": "AgNi2Te3", "space_group": "P-3m1", "property": "electric field gradients and quadrupole couplings", "method": {"name": "r²SCAN", "program": "our DFT code", "known_error": "In our tests on 74 crystals, 83 quadrupole couplings of various elements lay typically 10% from the measured ones, and within 25% four times in five, though small ones can be far off."}, "notes": ["The gradients are for atoms at rest. Vzz is the tensor's principal value of largest size. A coupling is the size of eQVzz/h, for the isotope's tabulated quadrupole moment Q (Stone, IAEA, INDC(NDS)-0833, 2021). A site's number counts its element's sites in the structure's order.", "Spin–orbit coupling is left out, which can move the gradients at and beside Te. In our tests it moved some heavy elements' by next to nothing, and Bi's in Bi₂Se₃ by over half.", "The remaining notes are on the crystal's structure and ground state.", "r²SCAN puts Cu's and Ag's filled d levels too high, so such a compound's gap is typically 0.6 to 1.1 eV too narrow, and can close."], "caution": "Some of these results are doubtful; see the notes after them.", "structure": {"cell": {"a": 7.632, "c": 5.266}, "sites": [["Ag", "2d", "1/3", "2/3", 0.3107], ["Ni", "1a", 0, 0, 0], ["Ni", "3e", 0.5, 0, 0], ["Te", "6i", 0.1748, 0.8252, 0.7674]], "relaxed_in": "r²SCAN", "starting_structure": "a calculated one from the Alexandria database"}, "values": {"sites": {"Ag": {"Vzz_1e21_V_per_m2": -2.4, "asymmetry": 0.0}, "Ni1": {"Vzz_1e21_V_per_m2": 0.88, "asymmetry": 0.0, "Vzz_axis": "along c", "isotope": "61Ni", "quadrupole_coupling_size_MHz": 3.45, "highest_NQR_line_MHz": 1.72}, "Ni2": {"Vzz_1e21_V_per_m2": -2.98, "asymmetry": 0.37, "Vzz_axis": "towards a neighbouring Ag", "isotope": "61Ni", "quadrupole_coupling_size_MHz": 11.7, "highest_NQR_line_MHz": 5.97}, "Te": {"Vzz_1e21_V_per_m2": 14.3, "asymmetry": 0.82}}}, "ground_state": {"method": "r²SCAN", "program": "our DFT code", "energy_above_hull_meV_per_atom": 71, "magnetic_order": "none"}, "notes_on_the_results": {"notes": ["By Löwdin's projections, Ni1's d orbitals hold 8.85 electrons, and dxy + dx²−y² − (dxz + dyz)/2 − dz² is −0.06, with z along the axis of Vzz; Ni2's d orbitals hold 8.93 electrons, and dxy + dx²−y² − (dxz + dyz)/2 − dz² is −0.37, with z along the axis of Vzz. These counts move charge from anions to cations, so they compare only between sites with like neighbours, and to about 0.03 electron. A positive imbalance makes Vzz more positive, but uneven p orbitals, which aren't counted, often outweigh it.", "The gradient at Ni1 and Ni2 is less sure than the known error says. In our repeats of gradients over 0.3 × 10²¹ V/m² that passed our other checks, our DFT code's and VASP's sizes differed by over a quarter at 17 of 48 sites of Ni and 12 of 44 of Ir, against 4% of all others.", "At Ag and Te, a coarser mesh of k-points may change the gradient by up to a quarter, or by 0.04 × 10²¹ V/m² where it is small.", "Where the asymmetry is near 1, Vzz's sign and axis say little."]}, "run_times": {"this_property": ["Our DFT code, r²SCAN single point with electric field gradients, 2 runs (12 atoms): 14 s (480 k-points) and 25 s (900 k-points) on 16 vCPUs (Intel Xeon).", "Our DFT code, r²SCAN single point (12 atoms, 480 k-points): 19 s on 16 vCPUs (Intel Xeon).", "Together these used 15 vCPU-minutes."]}}